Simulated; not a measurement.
{"formula": "Cu2C5NH4SCl", "space_group": "Pc", "property": "second-order optical susceptibility", "method": {"name": "r²SCAN perturbation theory to third order, for the electrons at low frequency with the ions held", "program": "The DFT code, with our own scripts for the figures over directions", "known_error": "The error of these figures isn't known, since our tests against measurement counted no such run."}, "notes": ["The response has local fields but no excitons, and keeps r²SCAN's own gap, which is about 1.6 eV on its k-mesh, though a mesh can miss the band edges.", "The remaining notes are on the crystal's structure and ground state.", "r²SCAN binds monovalent Cu in halides too weakly against divalent Cu and the metal, by 0.3 to 0.5 eV for each Cu atom in our tests against measurement. So it makes the real CuCl, CuBr and CuI unstable, and halides with less Cu too stable.", "r²SCAN puts Cu's and Ag's filled d levels too high, so such a compound's gap is typically 0.6 to 1.1 eV too narrow, and can close."], "structure": {"cell": {"a": 3.882, "b": 7.864, "c": 11.383, "beta": 93.38}, "sites": [["N", "2a", 0, 0.2399, 0], ["H", "2a", 0.1807, 0.3729, 0.3918], ["H", "2a", 0.217, 0.3178, 0.8479], ["H", "2a", 0.7166, 0.4919, 0.2127], ["H", "2a", 0.7776, 0.1915, 0.1576], ["Cu", "2a", 0.0265, 0.0065, 0.468], ["Cu", "2a", 0.4407, 0.1248, 0.6734], ["C", "2a", 0.0864, 0.466, 0.4523], ["C", "2a", 0.1075, 0.3621, 0.9281], ["C", "2a", 0.83, 0.4592, 0.131], ["C", "2a", 0.8628, 0.2908, 0.1001], ["C", "2a", 0.9465, 0.4146, 0.5568], ["S", "2a", 0.9274, 0.199, 0.6001], ["Cl", "2a", 0.4499, 0.0492, 0.3305]], "relaxed_in": "r²SCAN", "starting_structure": "a measured one from the Crystallography Open Database"}, "values": {"powder_d_pm_per_V": null, "largest_d_with_pump_and_harmonic_polarised_alike_pm_per_V": null}, "ground_state": {"method": "r²SCAN", "program": "dft", "energy_above_hull_meV_per_atom": 238, "magnetic_order": "none"}, "notes_on_the_results": {"notes": ["This run failed a check, so its figures are only in these notes, as calculated, and aren't given as values. The crystal has Cu with Cl or Br, and its gap in r²SCAN is under 2 eV. In our tests r²SCAN made the susceptibilities of CuCl and CuBr a quarter larger than HSE06 did, which by Miller's rule doubles χ⁽²⁾.", "d = χ⁽²⁾/2 in pm/V, with x along a, y along b and z normal to both: d₃₁ = +7.81, d₃₃ = +5.65, d₃₂ = +5.25, d₁₁ = −2.77, d₁₂ = +2.44, d₁₃ = +0.50, and symmetry gives the rest.", "Kurtz and Perry's root mean square over orientations, as for a powder, is 7.76 pm/V. With the pump and its harmonic polarised alike, d reaches 11.2 pm/V, at θ = 54° from z and φ = 180° from x.", "The electrons' refractive index at low frequency is 1.878 for light polarised at θ = 44° from z and φ = 0° from x; 2.023 at θ = 46° from z and φ = 180° from x; 2.247 along b (x lies along a, and z is normal to a and b). Miller's ratio, the powder's d over the cube of the mean susceptibility of 3.22, is 0.232 pm/V. The run bounds its own numerical error at 0.02 pm/V in an entry of d.", "The groups that contain hydrogen are held in one orientation here. In a real crystal such groups often turn or are disordered, which can average their share of the effect away. Copper's filled 3d levels lie too high in r²SCAN, which often makes the gap far too narrow, so the electrons' response may be several times too large."]}, "run_times": {"this_property": ["r²SCAN DFPT Raman tensors and χ⁽²⁾ with their ground state (28 atoms, 36 k-points, 96-point k-mesh for the density and further k-points of its own for the field's response): 4.2 min on 16 vCPUs (Intel Xeon)."]}}